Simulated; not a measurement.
{"formula": "BaB2S4", "space_group": "R-3c", "property": "orbital make-up of the electronic states", "method": {"name": "r²SCAN+rVV10, with Löwdin's projections of the states", "program": "our DFT code", "known_error": "In our tests on 61 crystals, our DFT code and VASP agreed within 0.05 eV on a centre and 1 point on a share nine times in ten, but another choice of orbitals often changes a share by 10 to 60% of itself, and typically moves a centre by 0.1 eV, or by 0.3 for an early metal's d and 0.7 for a metal's p."}, "notes": ["Our DFT code projects the states on free atoms' orbitals, made orthogonal by Löwdin's method, and our own script averages over energy, so counts and shares are approximate.", "A shell's centre is the mean energy of the middle 80% of its filled states, over all its element's atoms, and its marks are the means around their 10% and 90% points. Its count includes its share of the bonds, so a formally empty shell has one too.", "Energies are from the valence-band top, and states are counted down to −17 eV. A shell may have gaps between its marks, so its centre is a mean and needn't be a level. Weight in a distant band can pull a mark far out, and the centre too.", "The shares of the highest filled and the lowest empty state are means over any states that are degenerate with them. Those within 0.3 eV can differ, since a flatter band nearby can outweigh that state.", "The rest of the states lies in shells that aren't named, such as most elements' outer s, or in no orbital, as between the atoms. Most metals' empty p shells aren't projected on, so their neighbours' counts and shares take in part of that weight.", "The empty d shell of Ba is projected on for the shares, and not for the counts.", "The d shell of Ba is wide enough to take in part of the neighbours' states, so its weight in the filled states can be too high.", "These states are calculated without spin–orbit coupling, which would split Ba 5p.", "The remaining notes are on the crystal's structure and ground state.", "The gap in r²SCAN+rVV10 is typically 20 to 30% too narrow, by our tests."], "caution": "The crystal's structure or ground state is in some doubt; see the notes after the results.", "structure": {"cell": {"a": 8.822, "c": 44.863}, "sites": [["Ba", "6a", 0, 0, 0.25], ["Ba", "12c", 0, 0, 0.1506], ["B", "36f", 0.0314, 0.2129, 0.4597], ["S", "36f", 0.0332, 0.2269, 0.5422], ["S", "36f", 0.0374, 0.2796, 0.7971]], "relaxed_in": "r²SCAN+rVV10", "starting_structure": "a calculated one from the Open Quantum Materials Database"}, "values": {"filled_shells": {"Ba 5p": {"electrons_per_atom": 6.0, "centre_eV": -11.74, "lower_mark_eV": -12.5, "upper_mark_eV": -11.1}, "B 2p": {"electrons_per_atom": 2.3, "centre_eV": null, "lower_mark_eV": null, "upper_mark_eV": -1.8}, "S 3p": {"electrons_per_atom": 4.6, "centre_eV": -2.1, "lower_mark_eV": -5.8, "upper_mark_eV": -0.3}}, "shares_within_0.3_eV_of_the_valence_band_top_percent": {"S 3p": 92, "Ba 5d": 4, "B 2p": 1, "the rest": 3}, "shares_within_0.3_eV_of_the_conduction_band_bottom_percent": {"B 2p": 59, "S 3p": 18, "Ba 5d": 12, "the rest": 11}, "shares_of_the_highest_filled_state_percent": {"S 3p": 93, "Ba 5d": 2, "B 2p": 1, "the rest": 3}, "shares_of_the_lowest_empty_state_percent": {"B 2p": 60, "S 3p": 16, "Ba 5d": 15, "the rest": 8}}, "ground_state": {"method": "r²SCAN+rVV10", "program": "our DFT code", "energy_above_hull_meV_per_atom": 32, "magnetic_order": "none"}, "notes_on_the_results": {"notes": ["Part of B 2p lies far down, among the s bands, which pull its lower mark down to −13.0 eV, and can pull its centre too, which comes out at −5.85 eV, so neither is given as a value.", "The highest energy at which Ba 5p holds most of the states is −10.93 eV, with no empty range between that and the next filled states.", "The remaining notes are on the crystal's structure and ground state.", "The crystal lies 32 meV per atom above another structure of this formula, a measured one (COD 1510637) in space group Cc."]}, "run_times": {"this_property": ["Our DFT code, r²SCAN+rVV10 single point with density of states, 2 runs (42 atoms, 4×4×4 k-mesh, 8×8×8 k-mesh for the density of states): 2.0 to 2.5 min each on 16 vCPUs (AMD EPYC).", "Of these, the runs added for the analysis of the shells (methods run: r²SCAN+rVV10) used 32 vCPU-minutes.", "Of these, the runs added for the analysis of the band edges (methods run: r²SCAN+rVV10) used 39 vCPU-minutes.", "A calculation may also rest on runs that weren't added for it."]}}